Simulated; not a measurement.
{"formula": "CaMnO3", "space_group": "Imma", "property": "altermagnetism and spin splitting", "method": {"name": "r²SCAN+U (U = 1.7 eV on Mn)", "program": "dft", "known_error": "Its classing of a given order agreed with a second analysis for all 137 antiferromagnets in our tests, and r²SCAN overstated the largest splitting by 40% in the one metal that we set against photoemission (Yang et al., arXiv:2405.12575)."}, "notes": ["The remaining notes are on the crystal's structure and ground state.", "In our tests on oxides, the gap in r²SCAN with a U missed measured ones by 0.5 eV on average, and was about as often too wide as too narrow.", "r²SCAN+U can choose the wrong magnetic order, or give one to a crystal that really has none."], "caution": "The crystal's structure or ground state is in some doubt; see the notes after the results.", "values": {"is_altermagnet": true, "largest_spin_moment_within_a_sphere_μB": 2.52, "wave_type": "d", "mean_splitting_in_the_top_1_eV_of_filled_states_eV": 0.051, "mean_splitting_in_the_bottom_1_eV_of_empty_states_eV": 0.021, "largest_splitting_in_those_filled_states_eV": 0.299, "is_clearly_below_other_sorts_of_order": true, "best_other_order_less_best_altermagnet_meV_per_magnetic_atom": 1.3}, "measured": ["Measured on CaMnO3 (orthorhombic perovskite, Pnma): ordered moment 2.75 μB (for Mn).", "Measured on CaMnO3 (Pnma): ordered moment 2.6 μB (for Mn).", "Measured on CaMnO3 (perovskite, Pnma): ordered moment 2.6 μB (for Mn, neutron diffraction)."], "structure": {"cell": {"a": 5.251, "b": 7.394, "c": 5.31}, "sites": [["Ca", "4e", 0, 0.25, 0.4921], ["Mn", "4a", 0, 0, 0], ["O", "4e", 0, 0.25, 0.9245], ["O", "8g", 0.25, 0.0414, 0.25]], "relaxed_in": "r²SCAN+U (U = 1.7 eV on Mn)", "starting_structure": "a calculated one from the Open Quantum Materials Database"}, "ground_state": {"method": "r²SCAN+U", "program": "dft", "energy_above_hull_meV_per_atom": 22, "magnetic_order": "antiferromagnetic"}, "notes_on_the_results": {"notes": ["In the calculated order, spins are opposed in all of the Mn–Mn pairs at 3.70 Å and in all at 3.73 Å. The real crystal's pattern can be another.", "It is an altermagnet, of d-wave type. No translation or inversion takes one spin's atoms to the other's, but a twofold rotation does. So the two spins' bands are split, with a sign that changes across two surfaces through Γ. Of the orders that were searched, the best that isn't an altermagnet lies 1.3 meV per Mn higher. That compares the best order of each sort on the structure and k-points of the search's rougher runs, and so leaves out what each gains by relaxing. An order that alternates from cell to cell is no altermagnet. For each of the 4 distinct ways to double the cell, the one that is most like this order was also run, with no atom moved from this order's own relaxed structure. The lowest of those, which alternates across the (010) planes, lies 2.4 meV per Mn higher. The energy that is given for the best other order counts the lowest of the doubled cells too.", "The splittings leave out spin–orbit coupling, and are between each band and the same band of the other spin at its k-point. A mean splitting is over a mesh of 1,009 k-points that is skewed to keep off the planes where symmetry allows no splitting. The largest splitting found in the top 1 eV of the filled states is 0.30 eV, between −0.51 and −0.21 eV from the valence top, at a point near k = (0, 0.62, 0.13). Bands are paired in order of energy, which understates a splitting where they cross. Here k is in the reciprocal axes of the conventional cell.", "The remaining notes are on the crystal's structure and ground state.", "The crystal's relaxation began in space group C2/c with 20 atoms in the primitive cell, and ended within 0.03 Å of the higher symmetry of space group Imma.", "Another structure of this formula, one from the Materials Project in space group Pnma, lies 9 meV per atom below the crystal."]}, "run_times": {"this_property": ["r²SCAN+U single point with band energies (10 atoms, 7×7×7 k-mesh, bands at 504 k-points, spin-polarised): 19 s on 16 vCPUs (Intel Xeon).", "r²SCAN+U single point, 2 runs (spin-polarised): 21 s (10 atoms, 6×6×6 k-mesh) and 34 s (20 atoms, 108 k-points) on 4 vCPUs (Intel Xeon).", "r²SCAN+U single point, 3 runs (20 atoms, 108 k-points, spin-polarised): 8 to 14 s each on 16 vCPUs (Intel Xeon), summing to 35 s.", "Together these used 18 vCPU-minutes."]}}